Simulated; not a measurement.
{"formula": "Cs2CdSn3Se8", "space_group": "P2_12_12_1", "property": "the band gap in the modified Becke–Johnson potential, a semilocal stand-in for a hybrid", "method": {"name": "the mBJ potential, starting from the crystal as relaxed in r²SCAN+rVV10", "program": "VASP 6.6.1", "run_in": "mBJ", "in_general": "Tran and Blaha's potential (2009) is made for gaps. It is self-consistent on the ground state's structure and magnetic order, without spin–orbit coupling. In our tests against measured gaps, it erred by 0.2 eV without bias for 29 common s–p semiconductors, where r²SCAN was 0.55 too low. mBJ averaged 0.7 too low for wide-gap insulators, 0.4 for empty d shells and 1.3 for copper(I). Open d shells can be far off. VASP gives the potential and its levels, and our own scripts find the band edges.", "caveats": ["The authors of mBJ fitted its two parameters to the measured band gaps of 23 solids, and this crystal may have been among them."]}, "structure": {"cell": {"a": 7.962, "b": 12.67, "c": 18.559}, "sites": [["Cs", "4a", 0.2442, 0.1844, 0.1565], ["Cs", "4a", 0.249, 0.8787, 0.0499], ["Cd", "4a", 0.0169, 0.9978, 0.3461], ["Sn", "4a", 0.0077, 0.479, 0.6535], ["Sn", "4a", 0.2341, 0.4258, 0.9847], ["Sn", "4a", 0.2393, 0.4433, 0.3231], ["Se", "4a", 0.0088, 0.1163, 0.9499], ["Se", "4a", 0.0151, 0.107, 0.7376], ["Se", "4a", 0.0253, 0.8751, 0.2298], ["Se", "4a", 0.0337, 0.8682, 0.4587], ["Se", "4a", 0.2358, 0.6323, 0.1588], ["Se", "4a", 0.2352, 0.6239, 0.9542], ["Se", "4a", 0.2411, 0.8596, 0.8506], ["Se", "4a", 0.2411, 0.6418, 0.3546]], "relaxed_in": "r²SCAN+rVV10", "starting_structure": "a measured one from the Crystallography Open Database"}, "values": {"band_gap_in_mBJ_in_eV": 1.88, "excess_of_the_least_direct_gap_over_the_band_gap_in_mBJ_in_eV": 0}, "notes_on_the_results": {"notes": ["Band gap in mBJ, by VASP, on the structure that r²SCAN+rVV10 gave: 1.88 eV, direct, at Γ.", "The potential's strength c, which follows from the cell's mean of |∇ρ|/ρ, is 1.27. Becke and Johnson's own potential has c = 1.", "Band gap in r²SCAN+rVV10 itself, by our DFT code in the ground state: 1.53 eV, direct, at Γ."]}, "run_times": {"this_calculation": ["VASP, mBJ ground state and band-edge search (56 atoms, 6 k-points): 41 min on 60 vCPUs (Intel Xeon)."]}}